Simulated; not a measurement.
{"formula": "BaCuScSeS2", "space_group": "Cmcm", "property": "lattice thermal conductivity", "of": {"temperature_K": 600}, "method": {"name": "the phonons' Boltzmann equation by relaxation times, with three-phonon and isotope scattering, and wave-like tunnelling between branches, on forces from r²SCAN", "program": "The DFT code and phono3py 4.13, with our own scripts for the force constants", "known_error": "In our tests near 300 K, some in PBEsol, crystals that were too anharmonic for this method or had imaginary modes came out at 0.3 to 4 times the measured value."}, "notes": ["The crystal is taken as perfectly ordered, and any mixing of its elements on one kind of site, as in a solid solution, would usually lower the conductivity, and greatly if their masses differ widely.", "Wavevectors q are in the reciprocal axes of the conventional cell. After ≡ comes the shortest equivalent one.", "The remaining notes are on the crystal's structure and ground state.", "r²SCAN puts Cu's and Ag's filled d levels too high, so such a compound's gap is typically 0.6 to 1.1 eV too narrow, and can close."], "caution": "Some of these results are doubtful; see the notes after them.", "structure": {"cell": {"a": 3.945, "b": 13.688, "c": 10.054}, "sites": [["Ba", "4c", 0, 0.2446, 0.25], ["Cu", "4c", 0, 0.5342, 0.25], ["Sc", "4a", 0, 0, 0], ["Se", "4c", 0, 0.9292, 0.25], ["S", "8f", 0, 0.3768, 0.5571]], "relaxed_in": "r²SCAN", "starting_structure": "a calculated one from the Open Quantum Materials Database"}, "values": {"conductivity_W_per_m_K": null}, "ground_state": {"method": "r²SCAN", "program": "dft", "energy_above_hull_meV_per_atom": 27, "magnetic_order": "none"}, "notes_on_the_results": {"notes": ["The conductivity isn't settled, since the fitted force constants give imaginary phonons, among them one of 9i cm⁻¹ at the zone-boundary point q = (1, 0, 0) ≡ (0, 1, 0) (in the Brillouin zone of Cmcm), moving the atoms mostly along c, with 31% of its kinetic energy on Ba, 23% on Se, 16% on S, 15% on Sc and 15% on Cu, which may be the fit's error or a real instability.", "With the imaginary modes simply left out, phono3py gives 1.4 W/(m K) at 600 K, as a mean over directions, with principal values from 0.96 to 2.1. That is by relaxation times and tunnelling, and without four-phonon scattering. It may be far off, and counts as no value. In our test in DFT, five real crystals with modes of up to 110i cm⁻¹ came out at 0.3 to 1.9 times their measured conductivities.", "In its harmonic spectrum, by frozen waves, a mode at Γ or on the zone's boundary is too soft, beside the calculation's noise, to be sure of its frequency or that it's real."]}, "run_times": {"this_property": ["Drawing of randomly displaced supercells: 1 s on 4 vCPUs (AMD EPYC).", "r²SCAN single point, 104 runs: from 9 s (36 atoms, 10 k-points) to 52 s (60 atoms, 24 k-points) on 16 vCPUs (AMD EPYC), summing to 29 min.", "r²SCAN single point, 18 runs: from 20 s to 27 s (both of those: 36 atoms, 2×2×2 k-mesh) on 4 vCPUs (AMD EPYC), summing to 7.5 min.", "r²SCAN DFPT permittivity and Born charges with their ground state (12 atoms, 96 k-points, further k-points of its own for the field's response): 48 s on 16 vCPUs (AMD EPYC).", "phono3py, harmonic phonons, after a fit of force constants to given forces (12 atoms, 750 q-points): 42 s on 16 vCPUs (AMD EPYC).", "phono3py, phonon Boltzmann transport by relaxation times with three-phonon scattering, after a fit of force constants to given forces (12 atoms, 750 q-points): 2.3 min on 16 vCPUs (AMD EPYC).", "Together these used 9.4 vCPU-hours."]}}